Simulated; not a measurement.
{"formula": "Cs", "space_group": "Im-3m", "property": "surface energy and work function", "of": {"face": "(1 0 0)", "termination": "half a plane of Cs, with Cs at 3.14 Å beneath it as cut"}, "method": {"name": "r²SCAN on a slab", "program": "dft", "known_error": "In our r²SCAN tests, work functions were 0.2 eV too low on average and up to 0.7 (37 faces of 16 crystals), and five elements' mean surface energies within 21% of measurement; compounds' are untested."}, "notes": ["The surface stress is rough: in our test on one face of a metal, it went from 0.8 to 1.9 N/m with the mesh and the thickness.", "The cut leaves half of one plane on each side, and a face that ends in a whole plane can have very different values. The measurements needn't be of this ending.", "The cut breaks 10.2 Cs–Cs (5.43 Å) bonds per nm², for the two new faces together.", "The slab is bare and stoichiometric. A learned potential (PET-OMat) chose its cut and starting positions, from which r²SCAN relaxed it, with its middle held. A reconstruction may have been missed, and no other thickness was tried."], "caution": "Some of these results are doubtful; see the notes after them.", "values": {"surface_energy_J_per_m2": 0.089, "work_function_eV": 1.9, "tensile_surface_stress_averaged_over_directions_N_per_m": 0.1, "outer_atoms_move_out_from_slab_middle_A": {"Cs": -0.12}}, "measured": ["The measured work function is 1.92 eV, at 300 K, by Fowler's photoelectric method, on a polycrystal (Alchagirov et al., 2006).", "A measured value depends on the face, and on how clean and flat the surface was.", "Measured on Cs (Im-3m): work function 2.14 eV (thermionic).", "Measured on Cs (Im-3m): work function 1.9 eV (value at 0 K)."], "structure": {"cell": {"a": 6.276}, "sites": [["Cs", "2a", 0, 0, 0]], "relaxed_in": "r²SCAN", "starting_structure": "a measured one from the Crystallography Open Database", "slab": {"atoms": 10, "thickness_A": 15.7, "surface_cell": {"a": 6.28, "b": 12.55, "gamma": 90.0}}}, "ground_state": {"method": "r²SCAN", "program": "dft", "energy_above_hull_meV_per_atom": 0, "magnetic_order": "none"}, "notes_on_the_results": {"notes": ["The surface energy is so low that long-range dispersion forces, which r²SCAN lacks, may add much to it.", "The atoms of so soft a crystal can stay where the learned potential left them, with forces under the limit, so the outer atoms' moves are unsure.", "Another cut of this face gives 0.076 J/m².", "The remaining notes are on the crystal's structure and ground state.", "Its volume ends 11% larger than in the measured structure from which it began, which is beyond the usual error."]}, "run_times": {"this_property": ["The learned potential PET-OMat, first guess at the structure, which DFT may not use (1 atom): 8 s on 4 vCPUs (AMD EPYC).", "The learned potential PET-OMat, screening and relaxations of candidate slabs, 3 runs (at most 112 atoms): from 20 s (1 face) to 31 s (7 faces) on 16 vCPUs (AMD EPYC), summing to 75 s.", "r²SCAN relaxation in a fixed cell, 2 runs (cell with vacuum, 2 steps): 28 s (4 atoms, 49 k-points) and 30 s (5 atoms, 36 k-points) on 4 vCPUs (Intel Xeon).", "r²SCAN relaxation in a fixed cell, 4 runs (cell with vacuum): from 16 s (6 atoms, 35 k-points, 2 steps) to 34 s (10 atoms, 18 k-points, 5 steps) on 16 vCPUs, summing to 96 s.", "r²SCAN single point, 7 runs: from 16 s (1 atom, 1,701 k-points) to 73 s (1 atom, 1,820 k-points) on 4 vCPUs, summing to 4.5 min.", "r²SCAN single point, 5 runs: from 7 s (6 atoms, 70 k-points, cell with vacuum) to 17 s (12 atoms, 40 k-points, cell with vacuum) on 16 vCPUs (AMD EPYC), summing to 65 s.", "Together these used 85 vCPU-minutes.", "These runs were for 6 cuts of its faces together."]}}